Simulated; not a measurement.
{"formula": "Ba3Pd7In2", "space_group": "R-3m", "property": "Bader charges", "method": {"name": "r²SCAN, with Bader's analysis of the density", "program": "our DFT code", "known_error": "In our tests on over 100 crystals, our DFT code's and VASP's mean charges of an element differed by 0.01 e in the median, and by about 0.3 e at most, in perchlorates, where our DFT code's match a calculation with all the electrons."}, "notes": ["A Bader charge is not an oxidation state: in a salt it's usually smaller, and in an alloy it also counts how the atoms share the space.", "Our own script averages the atoms' charges, and gives any maximum of the density on a bond between two like atoms of a non-metal or metalloid to those atoms.", "Electrons between the atoms, as in an electride, count as an atom's unless the density has a maximum there."], "structure": {"cell": {"a": 5.858, "c": 26.549}, "sites": [["Ba", "3a", 0, 0, 0], ["Ba", "6c", 0, 0, 0.1399], ["Pd", "3b", 0, 0, 0.5], ["Pd", "18h", 0.1633, 0.8367, 0.414], ["In", "6c", 0, 0, 0.3313]], "relaxed_in": "r²SCAN", "starting_structure": "a calculated one from the Alexandria database"}, "values": {"mean_charges_e": {"Ba": 1.2, "Pd": -0.63, "In": 0.39}, "mean_basin_volumes_Å3": {"Ba": 24.8, "Pd": 21.7, "In": 18.3}}, "ground_state": {"method": "r²SCAN", "program": "our DFT code", "energy_above_hull_meV_per_atom": 46, "magnetic_order": "none"}, "run_times": {"this_property": ["Our DFT code, r²SCAN single point with Bader charges (12 atoms, 392 k-points): 23 s on 4 vCPUs (AMD EPYC)."]}}